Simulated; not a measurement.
{"formula": "SnGe2O6", "space_group": "C2/c", "property": "band gap", "method": {"name": "HSE06, without phonons or spin–orbit coupling, but for the values that name the coupling", "program": "dft", "known_error": "In our tests on crystals other than halides to which it gave 4 to 6 eV, HSE06 missed 14 measured band gaps by 0.4 eV on average, nearly always too narrow, and 28 edges of absorption by as much, either way."}, "notes": ["The change that spin–orbit coupling makes to the gap is from HSE06 made self-consistent with it.", "Coordinates of k are in the reciprocal axes of the conventional cell."], "structure": {"cell": {"a": 9.997, "b": 9.059, "c": 5.605, "beta": 109.52}, "sites": [["Sn", "4e", 0, 0.1014, 0.25], ["Ge", "8f", 0.1981, 0.4127, 0.2431], ["O", "8f", 0.1124, 0.0701, 0.6366], ["O", "8f", 0.1307, 0.4911, 0.4616], ["O", "8f", 0.1508, 0.2291, 0.2041]], "relaxed_in": "r²SCAN", "starting_structure": "a calculated one from the Alexandria database"}, "values": {"band_gap_eV": 4.22, "gap_type": "indirect", "valence_top_at": "zone-boundary point k = (1, 0, 0)", "conduction_bottom_at": "Γ", "least_direct_gap_eV": 4.33, "least_direct_gap_at": "Γ", "band_gap_with_spin_orbit_eV": 4.22, "least_direct_gap_with_spin_orbit_eV": 4.33}, "ground_state": {"method": "r²SCAN", "program": "dft", "energy_above_hull_meV_per_atom": 78, "band_gap_eV": 3.06, "band_gap_with_spin_orbit_eV": 3.06, "magnetic_order": "none"}, "notes_on_the_results": {"notes": ["The remaining notes are on the crystal's structure and ground state.", "The crystal's relaxation began in space group P2_1/c with 36 atoms in the primitive cell, and ended within 0.03 Å of the higher symmetry of space group C2/c."]}, "run_times": {"this_property": ["HSE06 single point with band energies, 2 runs (18 atoms): 12 s (18 k-points, bands at 1 k-point) and 16 s (24 k-points, bands at 3 k-points) on 16 vCPUs (AMD EPYC).", "HSE06+SOC single point with band energies (18 atoms, 18 k-points, bands at 1 k-point): 73 s on 16 vCPUs (AMD EPYC).", "Together these used 27 vCPU-minutes."]}}